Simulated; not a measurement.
{"material": "amorphous Ge₄₅Te₅₅", "family": "infrared chalcogenide glasses", "design": {"base": "Ge", "second": "Te", "second_percent": 55, "third": null, "third_percent": 0, "fourth": null, "fourth_percent": 0}, "nominal_atomic_percent": {"Ge": 45.0, "Te": 55.0}, "method": "One cell of this glass, which learned potentials quenched from the melt and DFT then relaxed. One cell's values scatter about the glass's. The melts were cooled under a load, which was chosen to bring six trial glasses near their measured densities. So fast a quench leaves more disorder than a real glass has, and the composition may really crystallise or unmix. VASP then calculated the cells in r²SCAN+rVV10 at one k-point, without spin. A cell counts as relaxed if no force is over 0.15 eV/Å. A learned potential proposes how the ions follow a strain or a field, and directions in which it slides are pinned. That can leave one cell's modulus a fifth too high. The moduli are Voigt's averages, an upper bound. Neighbours are counted within 0.4 Å of the sum of their covalent radii but not across four-membered rings, and their means are over the atoms. The mean bond length averages each kind of bond's median. The formation energy is from the elements' crystals and molecules, whose runs had their own cutoff and k-meshes, with no correction. The electrons' responses are plain r²SCAN's. The spectrum is of independent electrons on a finer mesh, with the empty bands raised by HSE06's shift. Tauc's line is fitted where α is 100,000 to 400,000 per cm. The index is at 1550 nm, from that spectrum alone. The index leaves out the defects' absorption, below the Tauc gap or under 0.25 eV in r²SCAN. A nearly gapless cell's index can be a fifth from the others'.", "check_against_measurements": {"summary": "Against measurements on chalcogenide films and glasses, this method's mean error, and its root-mean-square error in a change, were: density 3% low and 4% (32 cases, and 1 with no value); Young's modulus 14% low and 20% (32 cases); index 7% high and 11% (18 cases); dielectric constant κ 4% high and 24% (8 cases, and 2 with no value); Tauc gap 22% low and 29% (27 cases). Over amorphous materials of all sorts, they were 1% high and 2% for 50 bond lengths, and 1% high and 13% for 53 coordination numbers. Between like materials the Tauc gap did no better than predicting no change. There were too few cases to judge dielectric constant κ. No formation energy or thermal conductivity was compared.", "properties": {"density": {"bar": "met", "least_change_taken_as_resolved": "10%"}, "Young's modulus": {"bar": "missed, with an error in a change of 20%, against a bar of 13% and 44% for predicting no change", "least_change_taken_as_resolved": "22%"}, "refractive index": {"bar": "missed, with an error in a change of 11%, against a bar of 3.5% and 22% for predicting no change", "least_change_taken_as_resolved": "13%"}, "mean bond length": {"bar": "missed, with an error in a change of 2.7% among films, against a bar of 2% and 22% for predicting no change", "least_change_taken_as_resolved": "4%"}, "mean coordination number": {"bar": "missed, with an error in a change of 13% (15% among films), against a bar of 10% and 69% for predicting no change", "least_change_taken_as_resolved": "17%"}}, "failed": {"Tauc gap, between like materials": "an error in a change of 29%, against a bar of 9% and 24% for predicting no change"}}, "atoms_in_the_cell": {"Ge": 45, "Te": 55}, "density_g_per_cm3": 5.537, "youngs_modulus_gpa": 29.341, "mean_coordination": 2.96, "mean_bond_length_angstrom": 2.719, "formation_energy_ev_per_atom": 0.055, "refractive_index": 4.976, "bulk_modulus_gpa": 22.765, "shear_modulus_gpa": 11.415, "hse06_gap_between_levels_at_gamma_ev": 0.312, "failures": ["It gave no response to a field. Its gap in r²SCAN is under 0.25 eV, which is too narrow for a finite field."], "structure_from_the_learned_potential": {"cubic_cell_side_angstrom": 14.453, "positions_angstrom": {"Ge": [[11.872, 4.637, 0.871], [5.116, 2.238, 12.715], [1.23, 9.274, 11.909], [13.679, 1.489, 2.23], [8.083, 3.513, 2.594], [6.982, 11.791, 6.501], [2.371, 11.026, 3.577], [8.58, 8.131, 5.827], [1.72, 4.803, 2.351], [3.689, 13.345, 12.122], [5.193, 13.378, 4.401], [14.295, 4.946, 7.575], [4.278, 3.208, 5.148], [4.561, 7.993, 11.636], [12.337, 0.502, 6.694], [11.933, 13.372, 12.019], [5.835, 4.594, 1.924], [6.382, 1.047, 7.118], [8.044, 4.413, 13.331], [7.867, 5.891, 9.738], [6.458, 8.204, 13.46], [2.077, 1.92, 5.713], [8.25, 8.073, 8.304], [14.3, 7.117, 4.435], [8.696, 0.823, 8.062], [5.3, 5.651, 5.546], [12.589, 5.757, 3.19], [5.817, 10.614, 2.017], [10.926, 7.455, 5.516], [8.662, 11.925, 14.226], [13.377, 2.088, 12.403], [11.996, 12.139, 1.349], [3.449, 1.398, 9.289], [13.263, 11.092, 5.226], [1.315, 14.028, 5.149], [1.387, 1.349, 12.191], [4.963, 11.655, 13.422], [8.038, 7.227, 3.408], [9.627, 2.278, 10.192], [0.074, 5.647, 13.152], [11.361, 5.728, 11.431], [12.79, 10.998, 12.116], [10.203, 0.937, 0.33], [10.229, 11.365, 7.783], [4.922, 7.556, 7.325]], "Te": [[9.729, 13.284, 2.097], [3.033, 0.519, 14.086], [8.301, 12.77, 8.879], [13.215, 8.507, 6.467], [13.553, 8.983, 10.446], [7.853, 5.143, 5.684], [7.574, 1.903, 0.41], [12.721, 0.636, 10.215], [5.366, 5.137, 13.868], [11.249, 8.062, 2.994], [9.14, 5.633, 1.224], [2.991, 3.266, 11.234], [13.849, 4.476, 10.892], [1.472, 8.357, 2.872], [9.842, 0.607, 5.751], [2.841, 13.816, 3.054], [8.067, 9.473, 1.644], [3.748, 3.027, 2.353], [9.409, 13.868, 12.314], [13.161, 14.202, 14.272], [6.956, 10.614, 12.115], [14.049, 10.53, 2.509], [6.025, 13.059, 1.032], [11.248, 2.421, 2.572], [5.217, 6.89, 3.129], [7.171, 3.339, 10.899], [10.345, 4.607, 8.987], [11.453, 4.903, 5.399], [1.025, 2.445, 8.028], [12.552, 12.437, 7.903], [3.847, 9.773, 0.464], [5.181, 3.156, 7.997], [1.114, 6.545, 9.409], [0.541, 11.147, 13.546], [11.029, 10.333, 13.979], [3.3, 10.036, 10.501], [10.21, 9.383, 9.466], [2.346, 8.253, 7.356], [4.52, 13.575, 7.09], [8.598, 7.038, 12.068], [10.777, 3.461, 12.906], [6.305, 1.589, 4.534], [12.681, 7.158, 14.01], [4.957, 6.251, 9.672], [1.424, 11.525, 6.157], [0.315, 3.287, 4.186], [0.363, 3.572, 0.314], [2.291, 7.124, 13.112], [9.503, 10.785, 5.361], [5.676, 0.058, 10.929], [6.195, 9.817, 8.292], [1.552, 13.637, 10.607], [1.729, 5.786, 5.759], [5.039, 10.363, 4.48], [13.267, 13.999, 4.226]]}}, "structure_relaxed_by_dft": {"cubic_cell_side_angstrom": 14.558, "positions_angstrom": {"Ge": [[11.67, 4.74, 0.845], [5.289, 2.097, 12.79], [1.246, 9.332, 12.024], [13.787, 1.611, 2.361], [8.13, 3.613, 2.569], [6.848, 11.912, 6.492], [2.174, 11.191, 3.357], [8.772, 8.485, 5.759], [1.704, 4.812, 2.466], [3.744, 13.376, 12.21], [5.068, 13.622, 4.273], [14.391, 4.91, 7.672], [4.249, 3.299, 5.26], [4.626, 7.987, 11.78], [12.398, 0.499, 6.704], [12.042, 13.469, 12.12], [5.862, 4.691, 1.917], [6.418, 1.084, 7.145], [8.042, 4.625, 13.253], [7.906, 5.849, 9.481], [6.631, 8.328, 13.573], [2.086, 1.845, 5.867], [8.291, 8.188, 8.182], [14.451, 7.257, 4.531], [8.709, 0.855, 8.156], [5.474, 5.668, 5.637], [12.937, 5.795, 3.116], [5.884, 10.71, 2.119], [11.042, 7.532, 5.476], [8.733, 12.015, 14.369], [13.495, 1.987, 12.56], [12.059, 12.143, 1.311], [3.495, 1.368, 9.37], [13.186, 11.157, 5.234], [1.196, 14.076, 5.232], [1.43, 1.311, 12.26], [5.046, 11.695, 13.559], [8.199, 7.261, 3.544], [9.634, 2.23, 10.297], [0.016, 5.685, 13.4], [11.394, 5.666, 11.451], [12.891, 11.074, 12.266], [10.287, 0.864, 0.453], [10.276, 11.517, 7.721], [4.925, 7.602, 7.449]], "Te": [[9.828, 13.313, 2.174], [3.046, 0.424, 14.17], [8.339, 12.842, 8.912], [13.252, 8.638, 6.555], [13.631, 9.088, 10.592], [8.053, 5.233, 5.694], [7.756, 1.943, 0.492], [12.91, 0.606, 10.316], [5.372, 5.119, 13.933], [11.436, 8.075, 2.932], [9.065, 5.761, 1.056], [3.116, 3.192, 11.356], [13.953, 4.474, 11.135], [1.613, 8.454, 2.988], [9.868, 0.54, 5.836], [2.647, 14.122, 3.076], [8.152, 9.574, 1.735], [3.812, 3.082, 2.443], [9.508, 13.947, 12.485], [13.255, 14.261, 14.409], [7.103, 10.68, 12.254], [14.007, 10.535, 2.449], [6.023, 13.15, 1.091], [11.286, 2.448, 2.573], [5.394, 6.996, 3.221], [7.187, 3.343, 10.959], [10.532, 4.452, 9.034], [11.579, 4.982, 5.305], [1.027, 2.444, 8.224], [12.649, 12.525, 7.92], [4.035, 9.737, 0.467], [5.229, 3.17, 8.102], [1.033, 6.466, 9.584], [0.6, 11.29, 13.602], [11.028, 10.373, 14.049], [3.336, 10.03, 10.591], [10.319, 9.441, 9.284], [2.317, 8.245, 7.555], [4.59, 13.658, 7.055], [8.611, 7.077, 11.902], [10.821, 3.473, 13.042], [6.316, 1.702, 4.575], [12.707, 7.242, 14.093], [5.021, 6.289, 9.779], [1.338, 11.478, 5.965], [0.329, 3.308, 4.364], [0.527, 3.576, 0.332], [2.235, 7.169, 13.248], [9.68, 10.989, 5.224], [5.728, 14.534, 10.979], [6.187, 9.906, 8.318], [1.613, 13.695, 10.678], [1.762, 5.889, 5.967], [4.88, 10.586, 4.522], [13.273, 14.099, 4.241]]}}, "run_times": ["melt and quench on a learned NEP in LAMMPS, and an anneal on PET-MAD-S 1.6, 6 runs (100 atoms): 1,172 to 1,862 s each on 4 vCPUs (AMD EPYC).", "r²SCAN+rVV10 relaxation in VASP, 6 runs (100 atoms): 394 to 1,189 s each on 16 vCPUs (AMD EPYC, Intel Xeon).", "a step, with no result, 4 runs: 51 to 94 s each on 16 vCPUs (AMD EPYC, Intel Xeon).", "r²SCAN+rVV10 elastic constants in VASP, 6 runs (100 atoms): 526 to 1,320 s each on 16 vCPUs (AMD EPYC, Intel Xeon).", "HSE06 levels in VASP, 4 runs (100 atoms): 149 to 230 s each on 16 vCPUs (AMD EPYC, Intel Xeon).", "r²SCAN optical spectrum in VASP, 4 runs (100 atoms): 399 to 765 s each on 16 vCPUs (AMD EPYC, Intel Xeon)."]}